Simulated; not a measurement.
{"formula": "K2Se2", "space_group": "P-62m", "property": "large polarons", "method": {"name": "r²SCAN+rVV10, by Fröhlich's model and Feynman's solution of it, from the band masses, the Born charges and the vibrations at Γ, with the response to a field in r²SCAN", "program": "dft", "known_error": "In our tests on six simple semiconductors and halides, the electrons' coupling lay within 20% of the value that follows from measurements in five (listed by Devreese, arXiv:cond-mat/0004497) and was half of it in CuCl (whose measured phonon we took from memory), and holes, edges of d or f bands and compounds of Pb, Bi or Po weren't tested."}, "notes": ["Spin–orbit coupling is left out. Where an edge is made of the levels of Se, other than s levels, it can change that carrier's mass severalfold, and the other values change with the mass.", "Masses are in electron masses, at the polar phonons' energy from each band edge, and α is the Fröhlich coupling. The model leaves out short-range forces, which can trap a carrier whatever its α."], "caution": "Some of these results are doubtful; see the notes after them.", "values": {"electron_frohlich_coupling": 2.35, "electron_polaron_binding_meV": 49, "electron_polaron_mass_m_e": 0.8, "hole_frohlich_coupling": 3.8, "hole_polaron_binding_meV": 79, "hole_polaron_mass_m_e": 4.0, "mean_longitudinal_polar_phonon_meV": 19}, "structure": {"cell": {"a": 8.842, "c": 5.995}, "sites": [["K", "3f", 0.3146, 0, 0], ["K", "3g", 0.6489, 0, 0.5], ["Se", "2e", 0, 0, 0.2994], ["Se", "4h", "1/3", "2/3", 0.2019]], "relaxed_in": "r²SCAN+rVV10", "starting_structure": "a calculated one from the Materials Project"}, "ground_state": {"method": "r²SCAN+rVV10", "program": "dft", "energy_above_hull_meV_per_atom": 0, "magnetic_order": "none"}, "notes_on_the_results": {"notes": ["ε∞ is 3.41 and ε₀ is 5.45, and 1/ε∞ − 1/ε₀, as a mean over directions, is 0.111. The longitudinal polar modes that screen most lie between 15 and 22 meV.", "Electrons, at A: the conductivity mass is 0.36, and α uses ⟨√m⟩² = 0.60. Summed over the polar modes, α is 2.35, and with a mean phonon of 20 meV the length √(ħ/2mω) is 17.8 Å. The polaron is bound by 48.6 meV, and its mass is 0.80. With the band's anisotropy, the coupling is taken to add to the polaron's mass as α = 3.57 would in a round band. By direction and band, the masses run from about 0.14 to 2.0 or more, so one mass stands for them only roughly.", "Holes, at Γ: the conductivity mass is 1.5, and α uses ⟨√m⟩² = 1.6, over 2 bands. Summed over the polar modes, α is 3.80, and with a mean phonon of 20 meV the length √(ħ/2mω) is 11.0 Å. The polaron is bound by 78.6 meV, and its mass is 4.0. With the band's anisotropy, the coupling is taken to add to the polaron's mass as α = 4.18 would in a round band. The bands' mixing, which is left out, would make the polaron heavier. By direction and band, the masses run from about 0.82 to 2.9 or more, so one mass stands for them only roughly.", "With so narrow a calculated gap, ε∞ and a light band's mass can be far off, and the polarons' values with them.", "The remaining notes are on the crystal's structure and ground state.", "At its size, the gap in r²SCAN+rVV10 is typically 20 to 40% too narrow, by our tests, and can be under half the real one."]}, "run_times": {"this_property": ["r²SCAN+rVV10 finite-difference Γ-point phonons with their ground state (12 atoms, 45 k-points): 56 s on 16 vCPUs (AMD EPYC).", "r²SCAN DFPT permittivity and Born charges with their ground state (12 atoms, 45 k-points, 96-point k-mesh for the density and further k-points of its own for the field's response): 75 s on 16 vCPUs (AMD EPYC).", "r²SCAN+rVV10 single point with band energies, 2 runs (12 atoms, 36 k-points, bands at 42 k-points): 11 to 16 s each on 16 vCPUs (AMD EPYC).", "Together these used 42 vCPU-minutes."]}}